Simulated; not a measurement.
{"defect": "a vacancy of O", "place": "6.0 Å from the electrode's outer plane at interface 2, in the amorphous SiO₂", "stack": "amorphous SiO₂ between W(110) electrodes with 1.8 more O per nm²", "series": ["A vacancy of O, in a stack of amorphous SiO₂ between W(110) electrodes with 1.8 more O per nm², by its depth"], "model": "The clean cell has 210 atoms and an area of 114 Å², with sides of 10.4 and 11.0 Å. It repeats the electrode and the oxide with no vacuum, so it's a shorted capacitor with two interfaces, whose outer planes of metal are 19.6 Å apart. The electrode is 5 atomic planes of bcc W(110). It has r²SCAN's lattice. The oxide has 2 O atoms beyond its formula for each interface. The learned potential PET-MAD melted the oxide and cooled it over 19 ps to its bulk's density, with springs that kept the electrode whole, the silica fully bonded and the layers from mixing. r²SCAN took the lowest of 2 such stacks, tried 28 local disturbances on it (none of the last round lowered it by over 0.06 eV), and relaxed its atoms and period. It is one model, and a real interface has many structures. A barrier comes from a straight line through the oxide's inner potentials, extended towards the metal, though in a glass they can bend. ", "method": "Plane-wave PAW DFT in our DFT code, with waves that fade out about a cutoff of 510 eV and end at 561, a shifted 2×2×1 k-mesh and 0.2 eV of Gaussian smearing, extrapolated to none. The meta-GGA r²SCAN and the screened hybrid HSE06 each relaxed all the atoms, and the meta-GGA LAK is a single point on r²SCAN's structures. Each functional's last run had a search for lower electronic states, and a free spin unless a note says otherwise. A hybrid gives the oxide the widest gap of these, and is the least suited to the metal. The learned potential PET-MAD relaxed 15 starts at this site. r²SCAN relaxed 4 of the resulting forms and the unrelaxed site, and then the lowest with its ions moved as for a higher and a lower charge. HSE06 began from r²SCAN's lowest, from any near rival of another charge, from the unrelaxed site, and with those moves if a level lay near the Fermi level. Before r²SCAN's lowest form was chosen, another learned potential relaxed 64 distortions of the best so far, which gave no new form to try. The lattice is the clean stack's. Every formation energy includes r²SCAN's step to a 4×4×1 mesh, which is +0.00 eV. The oxide's band edges are its bulk's in the same functional, lined up by the potential at its inner atoms. A glass's lie in the tails of its bands. The cell is neutral, so any charge on the defect comes from the electrodes, whose Fermi level sets it. Every value is for this cell's 8.8 × 10¹³ defects per cm², with no correction to a lone defect. Inside the oxide that density favours smaller charges, lowers a positive defect's levels and raises a negative one's. No value has vibrations or temperature.", "known_errors": "Against 10 measured barriers for electrons, in stacks with stoichiometric interfaces, HSE06 was 1.34 eV off on average (42% of their size), mostly too low. That failed our check, as it did no better between like cases than predicting no change. Against 8 measured barriers for electrons, in stacks with oxidised interfaces, HSE06 was 0.80 eV off on average (25% of their size), mostly too low. That failed our check, as it did no better between like cases than predicting no change. A defect's shift of the barrier had the measured sign in 9 of 9 cases in HSE06, as a median over sites, though 7 of those medians were under 0.1 eV. No formation energy or size of a shift was checked. Where this model's barriers differ from a real gate's, a defect inside the oxide can take another charge there, and its energy differs by about its charge times that. In r²SCAN, doubling the cell's area (at one k-point) lowered the formation energies of charged defects inside the oxide by 0.07 to 0.21 eV in HfO₂ (four cases, averaging 3.5% of their mean size) and by 0.4 to 0.5 eV in SiO₂ (three, 23%). It moved two in amorphous Al₂O₃ by −0.1 and +0.7 eV, the second of which had rebuilt the small cell's glass, and two at an interface by up to 0.06 eV. A harder search, from other random starts, agreed within 0.02 eV in 22 of 23 sampled cases, and lowered one O vacancy in a glass by 1.4 eV (23%). Both used only PET-MAD. Further starts from another learned potential lowered 5 of 50 cases by over 0.1 eV, by a median of 0.4 eV (19%) and up to 4.8, and the method says whether this case had those. No search annealed, so a lower form can still be missed, above all in a glass.", "conventions": "A formation energy exchanges atoms with O₂ molecules. Edges and peaks count from the Fermi level, and the near atoms' places from the defect, with z rising through the oxide from interface 1 to 2. The barrier runs from the Fermi level to the oxide's conduction edge, and HSE06's is for its own relaxed stack. The bands' shift fades towards a far electrode because the two are shorted. A peak is one in the density of Kohn–Sham states on the oxide's atoms near the defect, between −5 and +2.8 eV, and isn't a charge transition level. An orbital of both spins that lay wholly on those atoms would count as two states. The defect's charge state counts from the clean site, and is inferred from the count of electrons, the spin and the electrode's gain of Bader electrons, where those agree. Other charge states are given if they were found within 0.7 eV in r²SCAN, or 0.35 in HSE06. The electrode's gain is a tenth to four fifths of the charge, since the oxide's polarisation offsets part of it, and its outer layer can take part. The energy of moving this site's O atom elsewhere is the vacancy's formation energy plus that of the O in its new place, in a separate cell with r²SCAN's structure, so the two don't interact. A negative scavenging energy means that the electrode's interior would take it. An O that is added at the interface often takes another's site and pushes that one along it or into the oxide, so its energy depends on this model's structure.", "the_site_in_the_clean_stack_in_r²SCAN": [{"atom": "O100", "bonds_angstrom": ["Si 1.61", "Si 1.61"], "bader_charge": -1.68}], "formation_energy_eV": {"HSE06": 5.44, "LAK": 5.45, "r²SCAN": 5.58}, "inferred_charge_state": {"HSE06": "0", "LAK": "0", "r²SCAN": "0"}, "scavenging_energies_eV": {"between the electrode's inner atoms": {"HSE06": 6.3, "LAK": 6.15, "r²SCAN": 5.99}}, "moving_its_O_to_the_nearer_interface_eV": {"HSE06": 1.64, "LAK": 1.39, "r²SCAN": 1.46}, "electron_barrier_of_the_clean_interface_eV": {"HSE06": 2.84, "LAK": 2.33, "r²SCAN": 2.57}, "agreement_of_the_functionals": {"formation_energy": "the same sign in all, with a spread of 0.14 eV, or 3% of its mean size"}, "relaxed_structure": {"HSE06": {"bonds_angstrom": {"Si198": {"O132": 1.62, "O125": 1.63, "O126": 1.66, "Si129": 2.44}, "Si129": {"O188": 1.64, "O130": 1.65, "O152": 1.66, "Si198": 2.44}}, "distances_across_the_vacancy_angstrom": {"Si198–Si129": {"now": 2.44, "clean": 3.03}}, "new_bonds_between_host_atoms_angstrom": {"Si129–Si198": 2.44}, "largest_move_of_a_host_atom_angstrom": {"within 5 Å": 0.41, "beyond": 0.33}, "near_atoms_angstrom": {"Si198": [0.2, -1.28, 0.32], "Si129": [-0.52, 1.0, 0.78], "O130": [-0.55, 2.22, -0.34], "O132": [-1.1, -2.08, -0.23], "O126": [1.55, -1.81, -0.48], "O188": [0.4, 1.35, 2.09], "O125": [0.45, -1.79, 1.85], "O152": [-2.1, 0.93, 1.28], "O186": [1.61, 1.4, -2.06], "O82": [-0.31, -0.18, -3.03], "Si172": [0.7, 1.04, -3.36], "O169": [3.56, 0.74, -0.4], "Si137": [-2.19, -2.76, -1.2], "O193": [-0.61, -0.44, 3.79], "Si162": [0.12, -1.87, 3.41], "Si176": [-1.36, 3.64, -0.32], "Si148": [0.05, 1.21, 3.72]}}, "r²SCAN": {"bonds_angstrom": {"Si198": {"O132": 1.62, "O125": 1.63, "O126": 1.66, "Si129": 2.43}, "Si129": {"O188": 1.64, "O130": 1.66, "O152": 1.66, "Si198": 2.43}}, "distances_across_the_vacancy_angstrom": {"Si198–Si129": {"now": 2.43, "clean": 3.03}}, "new_bonds_between_host_atoms_angstrom": {"Si129–Si198": 2.43}, "largest_move_of_a_host_atom_angstrom": {"within 5 Å": 0.43, "beyond": 0.38}}}, "electrons": {"HSE06": {"oxide_edges_nearest_the_defect_in_the_clean_stack_eV": {"valence": -4.65, "conduction": 2.82}, "those_edges_as_the_layer_of_defects_shifts_them_eV": {"valence": -4.66, "conduction": 2.81}, "peaks_that_it_adds_in_that_gap": [{"eV": -3.88, "state": "filled", "states_on_the_near_atoms": 1.8, "mostly_on": ["Si129", "Si198", "O188", "O132"]}], "bader_electrons_gained_by_the_electrode": 0.05, "bader_charges": {"Si198": 2.51, "Si129": 2.53}, "their_changes_from_the_clean_stack": {"Si198": -0.84, "Si129": -0.8}, "spin_on_the_near_atoms_muB": 0.0, "shift_of_the_oxide's_bands_eV_by_distance_from_that_interface": {"4 Å": 0.0, "8 Å": -0.06, "11 Å": -0.03, "13 Å": -0.03, "16 Å": 0.0}}, "LAK": {"oxide_edges_nearest_the_defect_in_the_clean_stack_eV": {"valence": -3.9, "conduction": 2.32}, "those_edges_as_the_layer_of_defects_shifts_them_eV": {"valence": -3.92, "conduction": 2.3}, "peaks_that_it_adds_in_that_gap": [{"eV": -3.43, "state": "filled", "states_on_the_near_atoms": 1.7, "mostly_on": ["Si129", "Si198", "O188", "O132"]}], "bader_electrons_gained_by_the_electrode": 0.04, "bader_charges": {"Si198": 2.54, "Si129": 2.56}, "their_changes_from_the_clean_stack": {"Si198": -0.86, "Si129": -0.82}, "spin_on_the_near_atoms_muB": 0.0, "shift_of_the_oxide's_bands_eV_by_distance_from_that_interface": {"4 Å": 0.0, "8 Å": -0.07, "11 Å": -0.03, "13 Å": -0.03, "16 Å": -0.01}}, "r²SCAN": {"oxide_edges_nearest_the_defect_in_the_clean_stack_eV": {"valence": -3.81, "conduction": 2.55}, "those_edges_as_the_layer_of_defects_shifts_them_eV": {"valence": -3.83, "conduction": 2.54}, "peaks_that_it_adds_in_that_gap": [{"eV": -3.31, "state": "filled", "states_on_the_near_atoms": 1.7, "mostly_on": ["Si129", "Si198", "O188", "O132"]}], "bader_electrons_gained_by_the_electrode": 0.04, "bader_charges": {"Si198": 2.52, "Si129": 2.54}, "their_changes_from_the_clean_stack": {"Si198": -0.85, "Si129": -0.81}, "spin_on_the_near_atoms_muB": 0.0, "shift_of_the_oxide's_bands_eV_by_distance_from_that_interface": {"4 Å": 0.0, "8 Å": -0.06, "11 Å": -0.03, "13 Å": -0.03, "16 Å": -0.01}}}, "in_a_second_code": {"about": "r²SCAN single points in VASP at 600 eV, on the same structures and 2×2×1 mesh, with and without spin, and with its own molecules' energies and our DFT code's step to the denser mesh.", "formation_energy_eV": 5.58}, "run_times": ["search of the defect's forms with the learned potential PET-MAD, 3 runs (209 to 211 atoms): 153 to 219 s each on 16 vCPUs (Intel Xeon).", "relaxation with r²SCAN in our DFT code, 20 runs (210 to 211 atoms): 64 to 1,113 s each on 16 vCPUs (AMD EPYC, Intel Xeon).", "single point with r²SCAN in our DFT code, 8 runs (209 to 211 atoms): 150 to 1,080 s each on 32 vCPUs (AMD EPYC, AMD EPYC 9755, Intel Xeon).", "relaxation with r²SCAN in our DFT code, 7 runs (209 atoms): 305 to 1,953 s each on 32 vCPUs (AMD EPYC, AMD EPYC 9755, Intel Xeon).", "relaxations with a learned potential, and not DFT, 3 runs (209 to 211 atoms): 5 to 12 s each on one shared H100.", "single point with HSE06 in our DFT code, 4 runs (210 to 211 atoms): 118 to 147 s each on one H200.", "relaxation with HSE06 in our DFT code (210 atoms): 37 s on one H200.", "relaxation with HSE06 in our DFT code, 2 runs (209 atoms): 2,104 to 2,581 s each on 60 vCPUs (AMD EPYC).", "single point with HSE06 in our DFT code (209 atoms): 145 s on one H100.", "relaxation with HSE06 in our DFT code (210 atoms): 33 s on one H100.", "single point with LAK in our DFT code, 4 runs (209 to 211 atoms): 445 to 1,607 s each on 32 vCPUs (AMD EPYC, AMD EPYC 9755).", "survey of an interstitial's places with the learned potential PET-MAD, 2 runs (211 atoms): 128 to 129 s each on 16 vCPUs (Intel Xeon).", "single point with PBEsol in our DFT code, 3 runs (210 to 211 atoms): 182 to 268 s each on 32 vCPUs (AMD EPYC)."]}